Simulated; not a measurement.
{"formula": "SrGeO3", "space_group": "Pm-3m", "property": "relaxed structure and ground state", "method": {"name": "AM05", "program": "VASP 6.6.1", "in_general": "The crystal is relaxed with density functional theory in VASP, a plane-wave PAW code, using AM05, a GGA functional, with spin. DFT starts from a learned potential's guess (PET-MAD or PET-OMat) where that lies near the starting structure, and from the starting structure too where the guess goes far. A few collinear magnetic orders are tried wherever a moment survives, and the relaxation keeps the starting symmetry unless such an order lowers it. All this is at 0 K, for perfectly ordered crystals, without zero-point energy, spin–orbit coupling, a Hubbard U or long-range dispersion forces. VASP gives the energies, forces and stresses, and our own optimiser moves the atoms and the cell, with the stress corrected for the finite cutoff."}, "values": {"volume_Å3_per_atom": 11.02, "density_g_per_cm3": 6.27, "band_gap_eV": 0.24, "least_direct_gap_eV": 1.02, "magnetic_order": "none"}, "structure": {"cell": {"a": 3.806}, "sites": [["Sr", "1a", 0, 0, 0], ["Ge", "1b", 0.5, 0.5, 0.5], ["O", "3c", 0, 0.5, 0.5]], "relaxed_in": "AM05", "starting_structure": "a measured one from the Crystallography Open Database", "before_relaxation": {"space_group": "Pm-3m", "cell": {"a": 3.797}, "sites": [["Sr", "1a", 0, 0, 0], ["Ge", "1b", 0.5, 0.5, 0.5], ["O", "3c", 0, 0.5, 0.5]]}}, "measured": ["Measured at 298 K: a = 3.797 Å (Nakatsuka et al., Journal of Mineralogical and Petrological Sciences 113, 280, 2018; COD 1551299). That crystal was made under high pressure. The relaxed volume is 0.7% larger."], "notes_on_the_results": {"notes": ["Relaxed SrGeO₃: space group Pm-3m, 5 atoms in the primitive cell, 11.02 Å³ per atom, 6.27 g/cm³", "Neighbours: Sr has 12 O at 2.69 Å [SrO₁₂ cuboctahedron]. Ge has 6 O at 1.90 Å [GeO₆ octahedron]. O has 2 Ge at 1.90 Å (180° apart) and 4 Sr at 2.69 Å. The shortest Sr–Ge distance is 3.30 Å, Sr–Sr 3.81 Å and Ge–Ge 3.81 Å.", "Elemental O couldn't be calculated in AM05, so there is no formation energy.", "Magnetism: no moments survive from a start with parallel spins.", "Band gap (AM05): 0.24 eV, indirect, from R to Γ. The least direct gap is 1.02 eV, at Γ."]}, "run_times": {"this_calculation": ["The learned potential PET-MAD, first guess at the structure, which DFT may not use (5 atoms): 11 s on 4 vCPUs (Intel Xeon).", "VASP, AM05 single point, 2 runs (5 atoms): 15 s (500 k-points) and 20 s (5×5×5 k-mesh, spin-polarised, light settings) on 16 vCPUs (AMD EPYC).", "The learned potential PET-OMat, finite-difference Hessian to precondition DFT's relaxation (5 atoms): 8 s on 4 vCPUs (AMD EPYC).", "VASP, AM05 relaxation (5 atoms, 256 k-points, 3 steps): 35 s on 16 vCPUs (AMD EPYC).", "VASP, AM05 single point with band energies (5 atoms, 500 k-points, bands at 90 k-points): 19 s on 16 vCPUs (Intel Xeon).", "Together these used 25 vCPU-minutes."]}}